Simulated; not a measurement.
{"formula": "NbNiCu", "space_group": "P6/mmm", "property": "optical response and colour of a metal", "method": {"name": "r²SCAN", "program": "dft", "known_error": "In our tests on 21 metals, its reflectance near 633 nm missed the measured one by 4 percentage points in the median, but by 19 to 28 in copper, TiN and AuAl₂, and in an earlier test by 38 in VN."}, "notes": ["The spectrum is that of independent particles, without local fields or spin–orbit coupling. The free electrons' damping isn't calculated, but taken as 0.1 eV. The transitions between bands are smeared by 0.1 eV, and their lifetimes, which would smooth peaks and dips, are left out.", "A reflectance is a flat surface's at normal incidence, and the colour is that of its mirror reflection in daylight. They and ε are means over polarisations. The film is free-standing and has that mean ε, and the sunlight is AM1.5G. The sphere is far smaller than the wavelength, and a value for a range is a mean over photon energy.", "r²SCAN puts the filled d bands of Cu too high, so any transitions from them begin too low, in a true metal by some tenths of an eV.", "The lowest plasmon is taken as the first energy at which ε₁ rises through zero with an ε₂ under 2, or under 5 if that zero is sharp. The strongest peak of energy loss can lie far higher. Over 8 eV ε₁ often grazes zero, so the plasmon can be many eV wide, and another zero could have counted. Its energy hasn't been tested against measurement."], "structure": {"cell": {"a": 4.178, "c": 5.223}, "sites": [["Nb", "2e", 0, 0, 0.2384], ["Ni", "2c", "1/3", "2/3", 0], ["Cu", "2d", "1/3", "2/3", 0.5]], "relaxed_in": "r²SCAN", "starting_structure": "a calculated one from the Alexandria database"}, "values": {"unscreened_plasma_energy_of_free_electrons_eV": 5.19, "least_unscreened_plasma_energy_over_polarisations_eV": 4.88, "polarisation_of_plasmon_and_onset": "along c", "lowest_plasmon_eV": 14.93, "interband_onset_eV": null, "reflectance_percent": {"450 nm": 66, "550 nm": 61, "633 nm": 57, "650 nm": 57}, "permittivity_at_633_nm": {"ε1": 7.1, "ε2": 30}, "interband_ε2": {"0.5 eV": 64, "0.75 eV": 35, "1 eV": 26, "1.25 eV": 31, "1.5 eV": 32, "2 eV": 31, "3 eV": 18, "5 eV": 8.1}, "colour_CIELAB": {"L*": 82, "a*": -1, "b*": -5, "C*": 5}, "sunlight_absorbed_by_an_opaque_piece_percent": 37, "daylight_through_a_10_nm_film_percent": 12, "width_of_hyperbolic_range_eV": 0.0, "absorption_of_a_small_sphere_in_water_um2_per_um3": {"400 to 700 nm": 9.3, "700 to 1350 nm": 4.4}, "mean_interband_ε2_from_800_to_2500_nm": 34}, "ground_state": {"method": "r²SCAN", "program": "dft", "energy_above_hull_meV_per_atom": 66, "magnetic_order": "none"}, "notes_on_the_results": {"notes": ["The free electrons' plasma energy is 5.19 eV (4.9 across c and 5.8 along c). The plasmon is given for light polarised along c, where the crystal conducts best. That polarisation's ε₁ first rises through zero at 1.94 eV, but with an ε₂ of 28 that is too damped to count as a plasmon. The lowest zero that is sharp, or has little loss, is the plasmon at 14.93 eV.", "Up to 8 eV, the mean ε₂ of the transitions between bands has a local peak of 33 at 2.4 eV. For light polarised along c, the ε₂ of the transitions between bands is already over 1 at 0.3 eV, the lowest energy that is looked at, so no onset is given. A clear window, in which it stays under 1 just above the plasmon, is looked for only where the plasmon lies under 5 eV.", "At 633 nm, depending on the polarisation, it reflects 57% across c and 59% along c, a contrast of 2 points.", "The absorption of a small sphere of it in water has no strong, clear peak between 0.5 and 5 eV, but rises to 64 μm² per μm³ by 5 eV. The sphere's plasmon needs ε₁ near −3.5 and a small ε₂.", "From 1.05 eV to 1.93 eV, ε₁ is negative for one polarisation and positive for another, and that is the widest of several such stretches. But to count as hyperbolic it has to be larger in size than ε₂ in both, and no such range is 0.05 eV wide. Within that stretch it comes nearest at 1.72 eV, where ε is 11 + 26i across c and −12 + 32i along c."]}, "run_times": {"this_property": ["r²SCAN single point with independent-particle optics (6 atoms, 1,089 k-points, 97 bands, k·p interpolation between the k-points): 78 s on 4 vCPUs (Intel Xeon)."]}}